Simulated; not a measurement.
{"series": "The ions of ZrMe₃₋ₙClₙ, in the gas", "what_changes": "the number of Me ligands that Cl replaces, n", "about": "These values are gathered from the members' own records, and the series may have further members that aren't given here. A pair of members is compared in the methods that have both. The methods disagree on it if two put it in opposite orders, each by more than any stated margin, and it's otherwise too close to tell if one is within that margin. Signs are counted likewise. A percentage is null where the mean size is within the margin. Agreement between methods doesn't show that they're right.", "quantities": [{"quantity": "the vertical ionisation energy, in eV", "methods_and_checks": ["Single points in PySCF, in a triple-zeta basis with diffuse functions (quadruple zeta for CCSD(T)), on ωB97X-D3(BJ) structures, with a shared spin–orbit shift and, unless the value is vertical, zero-point energy. A member may never have been made. The check that follows covers only the members that are marked as within it. On 24 measured vertical ionisation energies of transition metals' compounds (d⁰ and d¹⁰ halides and oxides, metallocenes and two carbonyls), ωB97M-V is off by a mean of 0.22 eV (2.3%), which passes the limit of 5% that was set beforehand, as do its trends."], "members": [{"member": "ZrMe3", "ωB97M-V": 6.48, "PBE0-D3(BJ)": 6.48, "r²SCAN-D4": 6.48, "B2GP-PLYP-D3(BJ)": 6.5, "CCSD(T)": 6.56}, {"member": "ZrMeCl2", "ωB97M-V": 7.63, "PBE0-D3(BJ)": 7.61, "r²SCAN-D4": 7.57, "B2GP-PLYP-D3(BJ)": 7.62, "CCSD(T)": 7.67}, {"member": "ZrCl3", "note": "It's within the check.", "ωB97M-V": 8.09, "PBE0-D3(BJ)": 8.06, "r²SCAN-D4": 8.0, "B2GP-PLYP-D3(BJ)": 8.03, "CCSD(T)": 8.08}], "agreement": {"margin": 0.05, "all methods": {"on_each_member's_sign": {"agree": 3, "disagree": 0}, "on_each_pair's_order": {"agree": 3, "disagree": 0}}, "PBE0-D3(BJ) against ωB97M-V": {"on_each_member's_sign": {"agree": 3, "disagree": 0}, "on_each_pair's_order": {"agree": 3, "disagree": 0}, "mean_difference": -0.0167, "mean_absolute_difference_as_percent_of_the_mean_size": 0.2, "mean_absolute_difference_in_changes_between_members_as_percent_of_their_mean_size": 1.9}, "r²SCAN-D4 against ωB97M-V": {"on_each_member's_sign": {"agree": 3, "disagree": 0}, "on_each_pair's_order": {"agree": 3, "disagree": 0}, "mean_difference": -0.05, "mean_absolute_difference_as_percent_of_the_mean_size": 0.7, "mean_absolute_difference_in_changes_between_members_as_percent_of_their_mean_size": 5.6}, "B2GP-PLYP-D3(BJ) against ωB97M-V": {"on_each_member's_sign": {"agree": 3, "disagree": 0}, "on_each_pair's_order": {"agree": 3, "disagree": 0}, "mean_difference": -0.0167, "mean_absolute_difference_as_percent_of_the_mean_size": 0.4, "mean_absolute_difference_in_changes_between_members_as_percent_of_their_mean_size": 5.0}, "CCSD(T) against ωB97M-V": {"on_each_member's_sign": {"agree": 3, "disagree": 0}, "on_each_pair's_order": {"agree": 3, "disagree": 0}, "mean_difference": 0.0367, "mean_absolute_difference_as_percent_of_the_mean_size": 0.6, "mean_absolute_difference_in_changes_between_members_as_percent_of_their_mean_size": 5.6}}}, {"quantity": "the adiabatic ionisation energy, in eV", "methods_and_checks": ["Single points in PySCF, in a triple-zeta basis with diffuse functions (quadruple zeta for CCSD(T)), on ωB97X-D3(BJ) structures, with a shared spin–orbit shift and, unless the value is vertical, zero-point energy. A member may never have been made. Each ion has the lowest form that any start reached. Other isomers weren't searched for, and may lie lower. The check that follows covers only the members that are marked as within it. On 23 measured adiabatic ionisation energies of transition metals' compounds (small oxides, carbonyls, Cp compounds and three monofluorides), ωB97M-V is off by a mean of 0.22 eV (2.9%), which passes the limit of 5% that was set beforehand, as do its trends."], "members": [{"member": "ZrMe3", "ωB97M-V": 6.28, "PBE0-D3(BJ)": 6.27, "r²SCAN-D4": 6.27, "B2GP-PLYP-D3(BJ)": 6.28, "CCSD(T)": 6.34}, {"member": "ZrMeCl2", "ωB97M-V": 7.32, "PBE0-D3(BJ)": 7.25, "r²SCAN-D4": 7.22, "B2GP-PLYP-D3(BJ)": 7.28, "CCSD(T)": 7.34}, {"member": "ZrCl3", "ωB97M-V": 7.89, "PBE0-D3(BJ)": 7.81, "r²SCAN-D4": 7.77, "B2GP-PLYP-D3(BJ)": 7.83, "CCSD(T)": 7.88}], "agreement": {"margin": 0.05, "all methods": {"on_each_member's_sign": {"agree": 3, "disagree": 0}, "on_each_pair's_order": {"agree": 3, "disagree": 0}}, "PBE0-D3(BJ) against ωB97M-V": {"on_each_member's_sign": {"agree": 3, "disagree": 0}, "on_each_pair's_order": {"agree": 3, "disagree": 0}, "mean_difference": -0.0533, "mean_absolute_difference_as_percent_of_the_mean_size": 0.7, "mean_absolute_difference_in_changes_between_members_as_percent_of_their_mean_size": 4.3}, "r²SCAN-D4 against ωB97M-V": {"on_each_member's_sign": {"agree": 3, "disagree": 0}, "on_each_pair's_order": {"agree": 3, "disagree": 0}, "mean_difference": -0.0767, "mean_absolute_difference_as_percent_of_the_mean_size": 1.1, "mean_absolute_difference_in_changes_between_members_as_percent_of_their_mean_size": 6.8}, "B2GP-PLYP-D3(BJ) against ωB97M-V": {"on_each_member's_sign": {"agree": 3, "disagree": 0}, "on_each_pair's_order": {"agree": 3, "disagree": 0}, "mean_difference": -0.0333, "mean_absolute_difference_as_percent_of_the_mean_size": 0.5, "mean_absolute_difference_in_changes_between_members_as_percent_of_their_mean_size": 3.7}, "CCSD(T) against ωB97M-V": {"on_each_member's_sign": {"agree": 3, "disagree": 0}, "on_each_pair's_order": {"agree": 3, "disagree": 0}, "mean_difference": 0.0233, "mean_absolute_difference_as_percent_of_the_mean_size": 0.4, "mean_absolute_difference_in_changes_between_members_as_percent_of_their_mean_size": 4.3}}}, {"quantity": "the adiabatic electron affinity, in eV", "methods_and_checks": ["Single points in PySCF, in a triple-zeta basis with diffuse functions (quadruple zeta for CCSD(T)), on ωB97X-D3(BJ) structures, with a shared spin–orbit shift and, unless the value is vertical, zero-point energy. A member may never have been made. Each ion has the lowest form that any start reached. Other isomers weren't searched for, and may lie lower. The check that follows covers only the members that are marked as within it. On 36 measured adiabatic electron affinities of transition metals' compounds (mostly oxides and carbonyls, with only two halides), ωB97M-V is off by a mean of 0.20 eV (9.8%), which passes the limit of 12% that was set beforehand, as do its trends."], "members": [{"member": "ZrMe3", "ωB97M-V": 0.45, "PBE0-D3(BJ)": 0.38, "r²SCAN-D4": 0.35, "B2GP-PLYP-D3(BJ)": 0.54, "CCSD(T)": 0.68}, {"member": "ZrMeCl2", "note": "The triplet of ZrMeCl2⁻ lies too close to its singlet to be sure of its spin.", "ωB97M-V": 1.09, "PBE0-D3(BJ)": 0.99, "r²SCAN-D4": 1.01, "B2GP-PLYP-D3(BJ)": 1.07, "CCSD(T)": 1.19}, {"member": "ZrCl3", "note": "The methods disagree on the spin of ZrCl3⁻: the triplet is lower in PBE0-D3(BJ), by up to 0.02 eV. The relaxed ZrCl3⁻ is taken as the singlet in every method. In the reference determinant of B2GP-PLYP-D3(BJ), ZrCl3⁻ is a mixture of spins (⟨S²⟩ is 0.62, against 0.00 for a pure singlet), which makes B2GP-PLYP-D3(BJ) less sure.", "ωB97M-V": 1.42, "PBE0-D3(BJ)": 1.29, "r²SCAN-D4": 1.28, "B2GP-PLYP-D3(BJ)": 1.3, "CCSD(T)": 1.45}], "agreement": {"margin": 0.05, "all methods": {"on_each_member's_sign": {"agree": 3, "disagree": 0}, "on_each_pair's_order": {"agree": 3, "disagree": 0}}, "PBE0-D3(BJ) against ωB97M-V": {"on_each_member's_sign": {"agree": 3, "disagree": 0}, "on_each_pair's_order": {"agree": 3, "disagree": 0}, "mean_difference": -0.1, "mean_absolute_difference_as_percent_of_the_mean_size": 10.1, "mean_absolute_difference_in_changes_between_members_as_percent_of_their_mean_size": 6.2}, "r²SCAN-D4 against ωB97M-V": {"on_each_member's_sign": {"agree": 3, "disagree": 0}, "on_each_pair's_order": {"agree": 3, "disagree": 0}, "mean_difference": -0.107, "mean_absolute_difference_as_percent_of_the_mean_size": 10.8, "mean_absolute_difference_in_changes_between_members_as_percent_of_their_mean_size": 6.2}, "B2GP-PLYP-D3(BJ) against ωB97M-V": {"on_each_member's_sign": {"agree": 3, "disagree": 0}, "on_each_pair's_order": {"agree": 3, "disagree": 0}, "mean_difference": -0.0167, "mean_absolute_difference_as_percent_of_the_mean_size": 7.8, "mean_absolute_difference_in_changes_between_members_as_percent_of_their_mean_size": 21.6}, "CCSD(T) against ωB97M-V": {"on_each_member's_sign": {"agree": 3, "disagree": 0}, "on_each_pair's_order": {"agree": 3, "disagree": 0}, "mean_difference": 0.12, "mean_absolute_difference_as_percent_of_the_mean_size": 12.2, "mean_absolute_difference_in_changes_between_members_as_percent_of_their_mean_size": 20.6}}}, {"quantity": "the peak of the total cross section for ionisation by electrons, in Å²", "methods_and_checks": ["The binary-encounter-Bethe (BEB) model, on PySCF's Hartree–Fock orbitals with its threshold moved to DFT's ionisation energy, or on G₀W₀'s levels from ωB97X-D3(BJ). Both have core potentials beyond Ne. On 1 measured peak cross section of a transition metal's compound, BEB on Hartree–Fock's levels is off by 0.30 Å² (2.0%), but that is too few to judge."], "members": [{"member": "ZrMe3", "BEB on Hartree–Fock's levels": 14.7, "BEB on G₀W₀'s levels": 16.5}, {"member": "ZrMeCl2", "BEB on Hartree–Fock's levels": 13.6, "BEB on G₀W₀'s levels": 15.2}, {"member": "ZrCl3", "BEB on Hartree–Fock's levels": 13.1, "BEB on G₀W₀'s levels": 14.7}], "agreement": {"BEB on G₀W₀'s levels against BEB on Hartree–Fock's levels": {"on_each_member's_sign": {"agree": 3, "disagree": 0}, "on_each_pair's_order": {"agree": 3, "disagree": 0}, "mean_difference": 1.67, "mean_absolute_difference_as_percent_of_the_mean_size": 12.1, "mean_absolute_difference_in_changes_between_members_as_percent_of_their_mean_size": 12.5}}}, {"quantity": "the mean static electronic polarisability, in Å³", "methods_and_checks": ["ωB97M-V without its VV10 term, in PySCF, with all electrons in x2c-TZVPPall and diffuse functions. The polarisability is the electronic part alone, from the dipole in small static fields. The check that follows covers only the members that are marked as within it. On 16 measured polarisabilities (of hydrides, halides, three metallocenes and OsO4), ωB97M-V is off by a mean of 0.31 Å³ (3.6%), which passes the limit of 6% that was set beforehand, as do its trends."], "members": [{"member": "ZrMe3", "ωB97M-V": 14.9}, {"member": "ZrMeCl2", "ωB97M-V": 13.2}, {"member": "ZrCl3", "ωB97M-V": 12.7}]}]}